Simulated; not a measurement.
{"formula": "MnV2O4", "space_group": "I4_1/a", "property": "the elastic constants, and the bulk, shear and Young's moduli", "method": {"name": "small strains, starting from the crystal as relaxed in PBE+U (U = 3.9 eV on Mn and 2.4 eV on V)", "program": "our DFT code", "run_in": "PBE+U", "as_run": ["Our DFT code strained the relaxed crystal, in PBE+U."], "in_general": "The cell is strained slightly along each independent direction, its atoms are relaxed, and the elastic constants are read from the stresses, in the ground state's own method and magnetic order. The moduli are Hill's means for a dense polycrystal at 0 K. They say how a perfect crystal gives at first, and nothing of when it yields or breaks. Our DFT code, VASP or ABINIT gives the forces and stresses, and our own scripts fit the constants to them. Outside our DFT code they also relax the atoms, and they correct VASP's stress for its cutoff."}, "notes": ["Our DFT code strained the relaxed crystal, in PBE+U."], "values": {"bulk_modulus_in_GPa": 158, "shear_modulus_in_GPa": 56, "Young's_modulus_in_GPa": 149}, "structure": {"origin_choice": 2, "cell": {"a": 6.138, "c": 8.541}, "sites": [["Mn", "4a", 0, 0.25, 0.125], ["V", "8d", 0, 0, 0.5], ["O", "16f", 0.0088, 0.026, 0.7366]], "relaxed_in": "PBE+U (U = 3.9 eV on Mn and 2.4 eV on V)", "starting_structure": "a measured one from the Crystallography Open Database"}, "notes_on_the_results": {"notes": ["Elastic constants in GPa (atoms relaxed under strains of about 1%, x along a and y in the plane of a and b, averaged over magnetic domains): C₁₁ = 231, C₁₂ = 109, C₁₃ = 133, C₃₃ = 211, C₄₄ = 72.3, C₆₆ = 42.8, C₁₆ = 0.0.", "A polycrystal, by Hill's mean: bulk modulus 158 GPa, shear modulus 55.5 GPa, Young's modulus 149 GPa, Poisson's ratio 0.34."]}, "run_times": {"this_calculation": ["Our DFT code, PBE+U relaxation in a fixed cell for the elastic constants, 13 runs (14 atoms, 5×5×5 k-mesh, spin-polarised): from 15 s (1 step) to 1.7 min (5 steps) on 16 vCPUs, summing to 12 min."]}}